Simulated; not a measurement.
{"material": "amorphous Hf₆₈Zr₁₇Al₁₀Si₅ oxynitride with 20% N", "nominal_atomic_percent": {"Al": 3.61, "Hf": 24.52, "N": 12.79, "O": 51.15, "Si": 1.8, "Zr": 6.13}, "how_its_cells_were_made": "The learned potential PET-MAD-S 1.6 cooled 6 melts of about 98 atoms (starting temperature 4100 to 4500 K) at 91 to 98 K/ps, with its pressure corrected to DFT's, to 45% of their starting temperature, and then to 300 K in a few ps. VASP, in r²SCAN+rVV10 without spin, then relaxed each glass's atoms and volume at 0 K. Springs kept the hot anions from pairing. So fast a quench leaves more disorder than a real glass has, and the composition may really crystallise or unmix.", "cells": 6, "density": {"method": "The volume that VASP's r²SCAN+rVV10 gave after the learned potential's quench.", "known_error": "It was 4% from the measured density (root mean square) in 45 oxide glasses and dense films.", "g_per_cm3": 8.12}, "thermal_conductivity": {"method": "Calculated by the harmonic theory of Allen and Feldman, in r²SCAN+rVV10 without spin, by our plane-wave PAW DFT code. That relaxed each cell's atoms again at its volume, to 0.003 eV/Å, and found its force constants by perturbation theory, at 500 eV and Γ. They were interpolated to 4×4×4 wavevectors, with the long-ranged forces of the Born charges. A mode's diffusivity sums its couplings to the others by the heat flux, and we gave that sum's delta function a Gaussian's standard deviation of 1.2 to 1.3 meV, which is four spacings of the lower half of the modes. The modes have Bose–Einstein statistics, and the structure is frozen at every temperature. Anharmonicity, the long free paths of sound waves, any electrons' heat and a film's interfaces are left out.", "known_error": "It usually reads low, and it failed its check on films. For about 55 bulk oxide glasses at room temperature, it gave a median 0.8 of the measured value, and 0.65 to 1.1 for eight in ten. About a quarter of those were measured as diffusivities, which we multiplied by our own heat capacities. For 19 oxide and nitride films the median was 0.8 too, but that range was 0.5 to 1.6, and it predicted the changes between one laboratory's films no better than assuming none. In–Zn and In–Ga–Zn oxides read 0.45 to 0.75, and no oxide of Hf or Zr could be checked. Other temperatures are nearly unchecked, and the cold values can be much lower still, as Si₃N₄'s was at 100 K.", "numerical_tests": "In tests on three to fourteen oxide cells each, other k-points, a higher cutoff or HSE06 moved the value at 300 K by under 2%. Twice the atoms moved Al₂O₃'s by 2%, and SiO₂'s by −1 ± 8%. VASP's force constants, with our own sum, agreed within 3% in two cells.", "cautions": ["Some of these results are doubtful; see the notes after them."], "at_300_k_w_per_m_k": 0.814, "its_standard_error_over_the_cells": 0.02, "by_cell_at_300_k_w_per_m_k": {"1": 0.765, "2": 0.779, "3": 0.787, "4": 0.873, "5": 0.861, "6": 0.816}, "thermal_diffusivity_at_300_k_mm2_per_s": 0.331, "by_temperature_w_per_m_k": {"100 K": 0.384, "150 K": 0.537, "200 K": 0.658, "250 K": 0.748, "300 K": 0.814, "400 K": 0.897, "500 K": 0.944, "600 K": 0.972}, "notes_on_the_results": {"cautions": ["In cell 2, some interpolated modes away from Γ are imaginary, and are left out."]}}, "minimum_thermal_conductivity": {"method": "Cahill and Pohl's formula, for comparison, with the speeds of sound from Voigt's averages of VASP's r²SCAN+rVV10 elastic constants. For those a learned potential proposed how the ions follow a strain.", "known_error": "For about 75 oxides and nitrides, the value at 300 K was a median 1.0 times the measured one, and 0.7 to 1.6 for eight in ten. Such cells' Young's moduli average about a fifth under the measured ones, so the speeds are probably a tenth low.", "longitudinal_and_transverse_speeds_km_per_s": [5.09, 2.67], "at_300_k_w_per_m_k": 0.96, "at_high_temperature_w_per_m_k": 1.1}, "thermodynamics": {"method": "Our harmonic sums over the same r²SCAN+rVV10 modes of our DFT code, at constant volume.", "known_error": "They weren't checked against measurements. They leave out anharmonicity, expansion, the glass transition and the configurational entropy.", "heat_capacity_j_per_g_k": {"100 K": 0.123, "150 K": 0.185, "200 K": 0.235, "250 K": 0.274, "300 K": 0.303, "400 K": 0.34, "500 K": 0.362, "600 K": 0.375}, "vibrational_entropy_at_300_k_j_per_k_and_mole_of_atoms": 19.2, "zero_point_energy_mev_per_atom": 71.8}, "vibrations": {"method": "Our sums over the same harmonic r²SCAN+rVV10 modes and Allen–Feldman diffusivities of our DFT code, with the cells pooled. A participation ratio is 1 where all atoms share a mode's energy equally.", "known_error": "They weren't checked against measurements. In four cells of various glasses, VASP's wavenumbers agreed within about 5 cm⁻¹ (root mean square). So small a cell describes the lowest band poorly, and overstates a localised mode's participation ratio.", "columns": ["per cent of the modes", "their mean diffusivity in mm²/s", "per cent of the conductivity at 300 K", "their mean participation ratio at Γ", "per cent of the infrared intensity at Γ, by the Born charges of every cell"], "by_wavenumber_per_cm": {"0 to 100": [8.9, 0.544, 19.6, 0.22, 0.8], "100 to 200": [18.5, 0.35, 25.5, 0.28, 3.8], "200 to 300": [14.1, 0.26, 13.4, 0.33, 13.6], "300 to 400": [13.3, 0.3, 12.9, 0.35, 24.2], "400 to 500": [13.6, 0.321, 12.3, 0.34, 24.5], "500 to 600": [12.5, 0.294, 8.8, 0.31, 14.0], "600 to 700": [8.1, 0.295, 4.6, 0.27, 8.2], "700 to 800": [6.3, 0.235, 2.3, 0.21, 4.1], "800 to 900": [3.4, 0.114, 0.5, 0.08, 3.9], "900 to 1000": [1.0, 0.058, 0.1, 0.03, 1.9], "1000 to 1100": [0.4, 0.064, 0.0, 0.03, 1.0]}}, "dielectric_response": {"method": "Perturbation theory in r²SCAN+rVV10 by our DFT code, on a shifted 2×2×2 mesh, with the ions' part from the harmonic modes at Γ. One soft mode can dominate that part in a cell, so these are medians over every cell.", "known_error": "These weren't themselves checked against measurements. In 356 oxide cells both constants were a median 2% above those of a method in VASP, whose static constant erred by about 25% against measured oxides. That one was 1.6 to 1.8 times too high for five of nine films with much La or Zr, and only 0.4 to 0.6 of the four highest measured constants, those of Nb₂O₅, SrTa₂O₆, LaLuO₃ and a bismuth borate.", "electronic_dielectric_constant": 4.76, "static_dielectric_constant": 20.5, "mean_born_charges_e": {"Al": 3.06, "Hf": 4.85, "N": -3.07, "O": -2.49, "Si": 3.48, "Zr": 4.98}}, "run_times": ["r²SCAN+rVV10 relaxation, perturbation theory with a field and Allen–Feldman sums in our DFT code, 6 runs (97 to 100 atoms): 706 to 850 s each on 16 vCPUs (AMD EPYC)."]}